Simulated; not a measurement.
{"formula": "Mg3TeSe2", "space_group": "Cc", "property": "point defect", "of": {"defect": "Li on Mg's site", "site": ["Mg", "4a", 0.0262, 0.239, 0.5018]}, "method": {"name": "DD-RSH-CAM supercell at one k-point, with the atoms held where r²SCAN+rVV10 left them after a search in PBEsol, and corrected for its size", "program": "VASP 6.6.1, with our DFT code for the band gap and the permittivities, and pydefect 0.10.1 for the correction", "known_error": "Four deep acceptors' levels were 0.4 to 1.2 eV deeper than measured."}, "notes": ["Only the nearest neighbours are listed, so longer bonds may be left out.", "The remaining notes are on the crystal's structure and ground state.", "The gap in r²SCAN+rVV10 is typically 20 to 30% too narrow, by our tests.", "With spin–orbit coupling a gap in r²SCAN+rVV10 is usually too narrow, so it needn't be nearer the real one than the gap without."], "structure": {"cell": {"a": 7.461, "b": 12.939, "c": 7.452, "beta": 109.3}, "sites": [["Mg", "4a", 0, 0.0824, 0], ["Mg", "4a", 0.0262, 0.239, 0.5018], ["Mg", "4a", 0.031, 0.4057, 0.0222], ["Te", "4a", 0.3934, 0.086, 0.1308], ["Se", "4a", 0.3928, 0.2544, 0.6339], ["Se", "4a", 0.3947, 0.4175, 0.1332]], "relaxed_in": "r²SCAN+rVV10", "starting_structure": "a calculated one from the Alexandria database"}, "values": {"host_band_gap_eV": 4.04, "stable_charges": [0, -1], "further_charges_may_be_stable": true, "transition_levels": [{"charges": "0/-1", "above_valence_band_eV": 1.12, "below_conduction_band_eV": 2.92}]}, "ground_state": {"method": "r²SCAN+rVV10", "program": "our DFT code", "energy_above_hull_meV_per_atom": 27, "magnetic_order": "none"}, "notes_on_the_results": {"notes": ["Charges from +1 to −1 were calculated, in a supercell of 48 atoms whose images lie 11.4 Å apart. There, at one mean-value k-point, away from Γ, VASP relaxed ten defect structures with PBEsol, and then, with r²SCAN+rVV10, the best at each charge that the defect held. A relaxation stops, often at its first step in the second functional, once it is predicted to gain under 4 meV more in the first or 8 meV in the second, and that gain is counted. One that runs out of steps may have up to 50 meV left. The size correction (after Kumagai and Oba) uses a static permittivity of 6.9 to 7.0 by axis. Of three sites it is on the one that is lowest at a charge of −1, by 0.01 and 0.02 eV in PBEsol. Its other charges were started only there, and on another site its levels may differ.", "VASP then ran DD-RSH-CAM on three of the defect's structures and on the perfect cell, with the atoms held. Those are the states that were stable in r²SCAN or might become so, and the hybrid hasn't tested any other charge. The valence-band top is the perfect cell's highest level, moved by r²SCAN's step from its k-point to the true top, and the gap of 4.0 eV is DD-RSH-CAM's by our DFT code. These values leave out spin–orbit coupling, which narrows the ground state's gap by 0.13 eV. DD-RSH-CAM's share of exact exchange falls from 100% at short range to 22% at long range, which is the inverse of the crystal's electronic permittivity, and is half way between at 0.4 Å.", "As the Fermi level rises through the gap, the defect's charge goes from 0 to −1. (0/−1) lies 1.12 eV above the valence-band top and 2.92 eV below the conduction-band bottom. No positive state was found to be stable in the gap (but no starting structure put a second hole into the first one's distortion).", "Counting from the valence-band top, the study from r²SCAN+rVV10's energies, in HSE06's gap of 3.2 eV, has (0/−1) at 1.10 eV. That puts (0/−1) 2.14 eV below HSE06's conduction-band bottom. That study's energy at a charge of 0 isn't plain r²SCAN's, whose self-interaction tends to spread a carrier. The trapped hole's energy is taken from its orbital, as calculated in the same structure without that carrier.", "At a charge of −1, it has 3 Se at 2.52 to 2.58 Å and 1 Te at 2.73 Å, where Mg had 3 Se at 2.59 Å and 1 Te at 2.77 Å. At a charge of 0, with one unpaired electron and 69% of the atoms' spin on one Te, it has 3 Se at 2.48 to 2.52 Å, where Mg had 3 Se at 2.59 Å and 1 Te at 2.77 Å (of which 1 Te is now 3.30 Å away).", "With self-interaction taken out, the study in r²SCAN traps a hole 1.10 eV from the valence-band top, at a charge of 0. Methods can differ by half an eV or more on such a carrier, even on one structure."]}, "run_times": {"this_property": ["Our DFT code, r²SCAN DFPT permittivity and Born charges with their ground state (12 atoms, 60 k-points, further k-points of its own for the field's response): 62 s on 16 vCPUs (AMD EPYC).", "Our DFT code, RPA@r²SCAN dielectric matrix at one q-point with its ground state (12 atoms, 3 k-points, 1,416 empty bands, 150 eV screening cutoff): 58 s on 16 vCPUs (AMD EPYC).", "Our DFT code, DD-RSH-CAM single point (12 atoms, 3×3×3 k-mesh): 70 s on 16 vCPUs (AMD EPYC).", "Our DFT code, DD-RSH-CAM's screened stand-in single point with band energies (12 atoms, 3×3×3 k-mesh, bands at 2 k-points): 2.0 min on 16 vCPUs (AMD EPYC).", "Our DFT code, r²SCAN single point, 2 runs (12 atoms): 14 s (3×3×3 k-mesh) and 37 s (5×5×5 k-mesh) on 4 vCPUs (AMD EPYC).", "Our DFT code, r²SCAN single point with band energies (12 atoms, 3×3×3 k-mesh, bands at 77 k-points): 17 s on 16 vCPUs (AMD EPYC).", "Our DFT code, r²SCAN single point with band energies, 2 runs (12 atoms): 19 s (3×3×3 k-mesh, bands at 10 k-points) and 27 s (4×4×4 k-mesh, bands at 4 k-points) on 4 vCPUs (AMD EPYC).", "Our DFT code, HSE06 single point with band energies (12 atoms, 3×3×3 k-mesh, bands at 2 k-points): 2.1 min on 16 vCPUs (AMD EPYC).", "Our DFT code, r²SCAN DFPT Γ-point phonons, permittivity and Born charges with their ground state (12 atoms, 3×3×3 k-mesh, further k-points of its own for the field's response): 74 s on 16 vCPUs (AMD EPYC).", "pydefect, finite-size charge corrections, 17 runs: 2 to 4 s each on 4 vCPUs (AMD EPYC), summing to 47 s.", "Its runs, timed or not, include those on the perfect crystal, and the semilocal search for the defect's structures."]}}